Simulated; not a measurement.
{"formula": "ScMg2", "space_group": "C2/m", "property": "orbital make-up of the electronic states", "method": {"name": "r²SCAN, with Löwdin's projections of the states", "program": "our DFT code", "known_error": "In our tests on 61 crystals, our DFT code and VASP agreed within 0.05 eV on a centre and 1 point on a share nine times in ten, but another choice of orbitals often changes a share by 10 to 60% of itself, and typically moves a centre by 0.1 eV, or by 0.3 for an early metal's d and 0.7 for a metal's p."}, "notes": ["Our DFT code projects the states on free atoms' orbitals, made orthogonal by Löwdin's method, and our own script averages over energy, so counts and shares are approximate.", "A shell's centre is the mean energy of the middle 80% of its filled states, over all its element's atoms, and its marks are the means around their 10% and 90% points. Its count includes its share of the bonds, so a formally empty shell has one too.", "Energies are from the Fermi level, and states are counted down to −17 eV. A shell may have gaps between its marks, so its centre is a mean and needn't be a level. Weight in a distant band can pull a mark far out, and the centre too.", "Densities of states are of both spins, and are converged to about 5%, except beside narrow peaks and in dips. Those at the Fermi level are averaged over about 0.1 eV, so beside a steep edge they take in its tail.", "The d shell of Sc is wide enough to take in part of the neighbours' states, so its weight in the filled states and at the Fermi level can be too high.", "The remaining notes are on the crystal's structure and ground state.", "r²SCAN can give a metal moments that are too large, or that the real one lacks, and can choose the wrong order."], "caution": "Some of these results are doubtful; see the notes after them.", "values": {"filled_shells": {"Sc 3d": {"electrons_per_atom": 2.1, "centre_eV": -0.94, "lower_mark_eV": -2.4, "upper_mark_eV": -0.2}}, "states_at_the_fermi_level_per_eV_per_atom": 0.6, "mean_states_per_eV_per_atom_in_ranges_from_the_fermi_level": {"−1.5 to 0 eV": 0.69, "−0.3 to 0 eV": 0.64, "0 to 0.3 eV": 0.63, "0 to 1.5 eV": 0.74}, "shares_at_the_fermi_level_percent": {"Sc 3d": 57, "the rest": 43}, "states_at_the_fermi_level_per_eV_per_atom_of_its_element": {"Sc 3d": 1.03}}, "structure": {"cell": {"a": 11.746, "b": 3.222, "c": 7.684, "beta": 105.22}, "sites": [["Sc", "4i", 0.1397, 0, 0.0293], ["Mg", "4i", 0.1926, 0, 0.6374], ["Mg", "4i", 0.4726, 0, 0.6943]], "relaxed_in": "r²SCAN", "starting_structure": "a calculated one from the Alexandria database"}, "ground_state": {"method": "r²SCAN", "program": "our DFT code", "energy_above_hull_meV_per_atom": 16, "magnetic_order": "antiferromagnetic"}, "notes_on_the_results": {"notes": ["Within 1.5 eV of the Fermi level the density of states, per eV and atom and averaged over about 0.1 eV, is highest (0.98) at −0.45 eV. Within 1.5 eV of the Fermi level it is lowest (0.54) at the lower end of that range.", "The rest of the states lies in shells that aren't named, such as most elements' outer s, or in no orbital, as between the atoms. At the Fermi level it is so large that the named shells are a poor description. Most metals' empty p shells aren't projected on, so their neighbours' counts and shares take in part of that weight.", "The remaining notes are on the crystal's structure and ground state.", "Another structure of this formula, one built by analogy in space group I4/mmm, lies 10 meV per atom below the crystal."]}, "run_times": {"this_property": ["Our DFT code, r²SCAN single point with density of states (12 atoms, 11×11×11 k-mesh, 21×21×21 k-mesh for the density of states, spin-polarised): 16 min on 16 vCPUs (Intel Xeon)."]}}